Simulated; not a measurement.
{"material": "amorphous Si₄₂C₃₄N₂₄ at 2.856 g/cm³", "family": "covalent amorphous films", "design": {"base": "Si", "second": "N", "second_percent": 24, "third": "C", "third_percent": 34, "fourth": null, "fourth_percent": 0, "packing": 101}, "nominal_atomic_percent": {"C": 34.0, "N": 24.0, "Si": 42.0}, "method": "Learned potentials (NEPs) cooled 6 melts of about 100 atoms (starting temperature 4100 to 4700 K) at 9.9 to 41 K/ps, at the design's density. Of several coolings of each, the amorphous one of lowest energy was annealed by the learned potential PET-MAD. The amorphous ones were 6 from NEP89. r²SCAN+rVV10 then relaxed each glass's atoms at 0 K. Springs hindered gas molecules from forming while it was hot, and where there is Si they also hinder any O from bonding to C or H. The density is an input. So fast a quench leaves far more dangling bonds than a real film has, and the composition may really crystallise or unmix. VASP then calculated the cells in r²SCAN+rVV10 at one k-point, without spin. A cell counts as relaxed if no force is over 0.15 eV/Å. A learned potential proposes how the ions follow a strain or a field, and directions in which it slides are pinned. That can leave one cell's modulus a fifth too high. The moduli are Voigt's averages, an upper bound. Neighbours are counted within 0.4 Å of the sum of their covalent radii but not across four-membered rings, and their means are over the atoms other than hydrogen. The mean bond length averages each kind of bond's median, and leaves out bonds to hydrogen. The formation energy is from the elements' crystals and molecules, whose runs had their own cutoff and k-meshes, with no correction. The electrons' responses are plain r²SCAN's. The spectrum is of independent electrons on a finer mesh, with the empty bands raised by HSE06's shift. The index is at 633 nm, from ε∞ in a finite field, with that spectrum's dispersion. A defect's absorption can pull a cell's index below √ε∞.", "check_against_measurements": {"summary": "Against measurements on deposited films, at their measured densities, this method's mean error, and its root-mean-square error in a change, were: Young's modulus 15% high and 31% (9 cases, and 4 with no value); index 31% high and 76% (10 cases, and 7 with no value); dielectric constant κ 4% low and 23% (13 cases, and 1 with no value). Over amorphous materials of all sorts, they were 1% high and 2% for 50 bond lengths, and 1% high and 13% for 53 coordination numbers. The index did no better than predicting no change. No formation energy or thermal conductivity was compared.", "properties": {"Young's modulus": {"bar": "missed, with an error in a change of 31%, against a bar of 22% and 143% for predicting no change", "least_change_taken_as_resolved": "37%"}, "dielectric constant κ": {"bar": "missed, with an error in a change of 23%, against a bar of 15% and 40% for predicting no change", "least_change_taken_as_resolved": "27%"}, "mean bond length": {"bar": "missed, with an error in a change of 2.7% among films, against a bar of 2% and 22% for predicting no change", "least_change_taken_as_resolved": "4%"}, "mean coordination number": {"bar": "missed, with an error in a change of 13% (15% among films), against a bar of 10% and 69% for predicting no change", "least_change_taken_as_resolved": "17%"}}, "failed": {"refractive index": "an error in a change of 76%, against a bar of 3.5% and 18% for predicting no change"}}, "density_g_per_cm3": {"mean": 2.856, "standard_error": 0.0, "cells": 6}, "youngs_modulus_gpa": {"mean": 264.234, "standard_error": 3.68, "cells": 6}, "refractive_index": {"mean": 2.507, "standard_error": 0.102, "cells": 3}, "static_dielectric_constant": {"mean": 10.887, "standard_error": 0.512, "cells": 3}, "mean_coordination": {"mean": 3.61, "standard_error": 0.011, "cells": 6}, "mean_bond_length_angstrom": {"mean": 1.804, "standard_error": 0.004, "cells": 6}, "formation_energy_ev_per_atom": {"mean": -0.209, "standard_error": 0.01, "cells": 6}, "pressure_gpa": {"mean": -1.21, "standard_error": 0.83, "cells": 6}, "reuss_lower_bound_on_youngs_modulus_gpa": 259.808, "neighbours": {"C": {"C": {"number": 1.01, "median_distance_angstrom": 1.489}, "N": {"number": 0.025, "median_distance_angstrom": 1.421}, "Si": {"number": 2.515, "median_distance_angstrom": 1.884}}, "N": {"C": {"number": 0.035, "median_distance_angstrom": 1.421}, "Si": {"number": 3.021, "median_distance_angstrom": 1.754}}, "Si": {"C": {"number": 2.036, "median_distance_angstrom": 1.884}, "N": {"number": 1.726, "median_distance_angstrom": 1.754}, "Si": {"number": 0.214, "median_distance_angstrom": 2.375}}}, "notes_on_the_results": {"remarks": ["Cell 1 gave no response to a field. Its gap in r²SCAN is under 0.25 eV, which is too narrow for a finite field.", "HSE06's highest filled and lowest empty levels at Γ, which may be a defect's, lie 0.30, 1.55, 1.44, 0.93 eV apart in the cells. It puts the six levels on each side of the gap 0.66 eV further apart, on average, than r²SCAN does.", "The cells' own indices are 2.530, 2.666, 2.313.", "These cells' mean spectrum absorbs at the index's wavelength (α is about 20,000 cm⁻¹), so that figure is the real part."]}, "run_times": ["melt and quenches on learned NEPs in LAMMPS, and an anneal on PET-MAD-S 1.6, 6 runs (100 atoms): 5,382 to 5,522 s each on 4 vCPUs (AMD EPYC).", "r²SCAN+rVV10 relaxation in VASP, 6 runs (100 atoms): 469 to 892 s each on 16 vCPUs (AMD EPYC).", "r²SCAN response to a field in VASP, with no result: 109 s on 16 vCPUs (Intel Xeon).", "r²SCAN+rVV10 elastic constants in VASP, 6 runs (100 atoms): 547 to 1,060 s each on 16 vCPUs (AMD EPYC, Intel Xeon).", "HSE06 levels in VASP, 4 runs (100 atoms): 62 to 1,413 s each on 16 vCPUs (AMD EPYC, Intel Xeon).", "r²SCAN optical spectrum in VASP, 4 runs (100 atoms): 257 to 621 s each on 16 vCPUs (AMD EPYC, Intel Xeon).", "r²SCAN response to a field in VASP, 3 runs (100 atoms): 538 to 3,689 s each on 16 vCPUs (AMD EPYC, Intel Xeon).", "r²SCAN+rVV10 force constants in VASP, 3 runs (100 atoms): 676 to 877 s each on 16 vCPUs (AMD EPYC)."]}